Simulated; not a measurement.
{"formula": "BP", "space_group": "P6_3mc", "property": "point defect", "of": {"defect": "interstitial P"}, "method": {"name": "r²SCAN supercell at one k-point, searched from several starting structures in PBEsol, corrected for its size, and set against HSE06's band edges", "program": "VASP 6.6.1, with our DFT code for the band edges and the permittivity, and pydefect 0.10.1 for the correction", "known_error": "This sort of defect wasn't checked systematically, but donors' levels deeper than 0.1 eV were 0.4 eV from measured ones on average, and anion vacancies' 0.6 eV; formation energies were 0.5 eV off for Schottky and Frenkel pairs, nearly all in halides, and a like calculation of neutral oxygen vacancies was 0.8 eV off."}, "notes": ["Charges from +1 to −3 were calculated, in a supercell of 72 atoms whose images lie 9.6 Å apart. There, at one mean-value k-point, away from Γ, VASP relaxed 19 defect structures with PBEsol, and then, with r²SCAN, the best at each charge that the defect held. A relaxation stops, often at its first step in the second functional, once it is predicted to gain under 4 meV more in the first or 8 meV in the second, and that gain is counted. One that runs out of steps may have up to 50 meV left. The size correction (after Kumagai and Oba) uses a static permittivity of 8.6 to 9.1 by axis.", "The remaining notes are on the crystal's structure and ground state.", "A real form can lie above another if it is made at high pressure or temperature. DFT can also misrank two forms, as r²SCAN puts rutile above anatase, and hcp Co above bcc.", "The gap in r²SCAN is typically 20 to 30% too narrow, by our tests."], "caution": "Some of these results are doubtful; see the notes after them.", "structure": {"cell": {"a": 3.191, "c": 5.295}, "sites": [["B", "2b", "1/3", "2/3", 0], ["P", "2b", "1/3", "2/3", 0.3742]], "relaxed_in": "r²SCAN", "starting_structure": "a calculated one from the Materials Project"}, "values": {"host_band_gap_eV": 1.71, "stable_charges": [1, 0, -1], "transition_levels": [{"charges": "+1/0", "above_valence_band_eV": 0.75, "below_conduction_band_eV": 0.96}, {"charges": "0/-1", "above_valence_band_eV": 0.85, "below_conduction_band_eV": 0.86}], "formation_energy_with_fermi_level_at_valence_band_top_eV": {"+1": 6.78, "0": 7.53, "-1": 8.38}, "formation_energy_with_fermi_level_in_mid_gap_eV": 7.52, "growth_for_these_energies": {"favours_the_defect": "most", "chemical_potentials_from_elements_at_0_K_eV": {"P": 0.0}, "in_equilibrium_with": ["elemental P"]}, "opposite_growth": {"chemical_potentials_from_elements_at_0_K_eV": {"P": -0.67}, "in_equilibrium_with": ["solid B₆P from the Materials Project"], "adds_to_formation_energy_eV": 0.67}, "unpaired_electrons": {"+1": 0, "0": 1, "-1": 0}, "capture_of_a_carrier": {"charge_before": 0, "captures": "electron", "zero_phonon_line_eV": 0.86, "relaxation_energy_eV": 0.59, "mean_phonon_energy_meV": 36, "huang_rhys_factor": 16.3, "classical_barrier_to_nonradiative_capture_eV": 0.03, "emission_peak_if_radiative_eV": null, "emission_width_at_300_K_eV": null}}, "ground_state": {"method": "r²SCAN", "program": "our DFT code", "energy_above_hull_meV_per_atom": 14, "magnetic_order": "none"}, "notes_on_the_results": {"notes": ["Aligned by the mean electrostatic potential, HSE06's valence-band top lies 0.38 eV below r²SCAN's, and its conduction-band bottom 0.11 eV above r²SCAN's, whose gap is 1.22 eV with the supercell's settings. Unless it is said below, a deep level stays put while those edges move, so its depth changes by that edge's shift.", "At a charge of −1, it has 2 B at 1.86 to 1.92 Å and 1 P at 1.97 Å, and one P atom has moved 1.1 Å away from it. At a charge of 0, with one unpaired electron and 48% of the atoms' spin on two P, it has 2 B at 1.84 to 2.00 Å and 1 P at 2.01 Å, and one P atom has moved 1.1 Å away from it. At a charge of +1, it has 3 B at 1.85 to 2.09 Å and 1 P at 2.03 Å, and one P atom has moved 1.2 Å away from it.", "At a charge of 0 the defect can capture an electron from the conduction-band bottom, which frees 0.86 eV. The atoms then move, by 2.4 amu^½ Å in mass-weighted distance, and give 0.59 eV to phonons, so the emission peaks at 0.28 eV. By the forces that set off that motion, the phonons' mean energy is 36 meV, and so the Huang–Rhys factor is 16. That makes the band 0.34 eV wide at half its height in the cold, and 0.44 eV at 300 K. The two states' parabolas cross 0.03 eV up, which is the classical barrier to capture without light. Any error in HSE06's gap passes into these energies. Stiff modes rule the phonons' mean energy, so the Huang–Rhys factor is a lower bound. By these energies so much of what the capture frees goes to phonons that it would hardly give light, so its peak and width are only for information. In our tests in GaN, this method's emission peaks were 0.15 to 0.9 eV too low.", "With the Fermi level at the valence-band top, the formation energy is 11.36 eV at a charge of −2 and 14.43 eV at −3. By these runs those charges are never stable, and in a larger cell the defect may not keep them.", "The charge 0 is stable by only 0.05 eV, which is within this method's error, so it may not be stable at all. Each charge's spin was chosen in PBEsol, at a k-point that splits degenerate levels, so a higher one may be the true one. Only the nearest neighbours are listed, so longer bonds may be left out.", "The remaining notes are on the crystal's structure and ground state.", "The crystal lies 14 meV per atom above another structure of this formula, a measured one (COD 9008835) in space group F-43m."]}, "run_times": {"this_property": ["Our DFT code, r²SCAN single point (4 atoms, 245 k-points): 3 s on 4 vCPUs (Intel Xeon 6975P-C).", "Our DFT code, HSE06 single point with band energies (4 atoms, 405 k-points, bands at 1 k-point): 20 s on 16 vCPUs (Intel Xeon).", "Our DFT code, r²SCAN single point with band energies (4 atoms, 486 k-points, bands at 4 k-points): 3 s on 4 vCPUs (Intel Xeon 6975P-C).", "Our DFT code, r²SCAN DFPT Γ-point phonons, permittivity and Born charges with their ground state (4 atoms, 405 k-points, further k-points of its own for the field's response): 23 s on 4 vCPUs (Intel Xeon).", "pydefect, finite-size charge corrections, 29 runs: 1 to 3 s each on 4 vCPUs, summing to 63 s.", "Its runs, timed or not, include those on the perfect crystal, and any on an element, but not those behind its hull of competing phases."]}}